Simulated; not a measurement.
{"formula": "Ca4PrO(BO3)3", "space_group": "Cm", "property": "the electronic and static permittivities, Born charges and optical vibrations at Γ", "method": {"name": "the dielectric response, starting from the crystal as relaxed in r²SCAN", "program": "our DFT code", "run_in": "r²SCAN", "as_run": ["Our DFT code calculated the response to a field and the vibrations at Γ by perturbation theory in r²SCAN, for the relaxed crystal."], "by_quantity": ["birefringence: r²SCAN, of the electrons alone, at long wavelengths; in size", "refractive index: r²SCAN, of the electrons alone, at long wavelengths"], "in_general": "Perturbation theory gives the electronic permittivity and, except in most magnets, the Born charges. Where it can't take the ground state's functional, another stands in. Harmonic vibrations give the ions' part. Against measurements, r²SCAN's electronic permittivity was typically 5% off (HSE06's 2%), at worst 31% high or 66% low, and the top frequency 3%. Across 120 crystals, r²SCAN's static permittivity was typically 4% off below 20, and 21% above. Our DFT code gives the electrons' response and force constants. A repeat uses VASP. Our own scripts take slopes where runs give only forces or Berry phases, impose symmetry and sum rules, find the modes, and apply Gonze and Lee's formulas.", "caveats": ["Our PAW files hold the 4f electrons of Pr in the core, as those of a trivalent ion, so its 4f moments and levels are left out unless a method treats that shell by name."]}, "notes": ["Our DFT code calculated the response to a field and the vibrations at Γ by perturbation theory in r²SCAN, for the relaxed crystal."], "caution": "Some of these results are doubtful; see the notes after them.", "values": {"electronic_permittivity": 3.05, "static_permittivity": null, "refractive_index": 1.747, "birefringence": 0.033, "lowest_optical_vibration_at_Γ_in_cm⁻¹": -22, "highest_vibration_at_Γ_without_the_longitudinal_shift_in_cm⁻¹": 1344, "highest_vibration_at_Γ_with_the_longitudinal_shift_in_cm⁻¹": 1357}, "structure": {"cell": {"a": 8.139, "b": 16.001, "c": 3.617, "beta": 101.4}, "sites": [["Ca", "4b", 0, 0.1139, 0], ["Ca", "4b", 0.1275, 0.3184, 0.336], ["Pr", "2a", 0.3548, 0, 0.6662], ["B", "2a", 0.7399, 0, 0.3753], ["B", "4b", 0.3122, 0.1953, 0.7572], ["O", "2a", 0.1744, 0, 0.0841], ["O", "2a", 0.5671, 0, 0.277], ["O", "4b", 0.1587, 0.8308, 0.5583], ["O", "4b", 0.325, 0.4251, 0.4242], ["O", "4b", 0.3237, 0.27, 0.9473], ["O", "4b", 0.4537, 0.1467, 0.7606]], "relaxed_in": "r²SCAN", "starting_structure": "a measured one from the Crystallography Open Database"}, "notes_on_the_results": {"notes": ["Electronic permittivity ε∞, with the ions held: 3.07 along b, and from 2.98 to 3.10 in the plane of a and c, with a mean of 3.05. Well below the gap and above the vibrations, the mean gives a refractive index of 1.747, and the birefringence is 0.033.", "Born charges in e, as means over directions, with their range over an element's sites: Ca +2.39 to +2.43, Pr +3.83, B +1.92 to +2.10, O −2.39 to −1.85.", "The static permittivity is too unsure to count as a result. A polar vibration, at 22i cm⁻¹, is too near zero to tell whether the crystal would distort, since for such a vibration a real frequency under 26 cm⁻¹ can't be told from an imaginary one. From the electrons and the real vibrations alone, the static permittivity would be 13.8 along b, and from 8.58 to 10.4 in the plane of a and c, with a mean of 10.9.", "Optical vibrations at Γ, without the longitudinal shift, run from 22i to 1344 cm⁻¹, and number 51. The lowest one's kinetic energy is 52% O, 24% Ca and 24% Pr, and the highest one's 71% B and 29% O. With the field that a long polar wave brings, the highest frequency in any direction is 1357 cm⁻¹.", "By site, the lowest vibration's kinetic energy is 24% Pr, 20% O3, 16% Ca2 and 15% O5."], "on_the_method": {"caveats": ["The static permittivity is too unsure to count as a result. A polar vibration, at 22i cm⁻¹, is too near zero to tell whether the crystal would distort, since for such a vibration a real frequency under 26 cm⁻¹ can't be told from an imaginary one."]}}, "run_times": {"this_calculation": ["Our DFT code, r²SCAN DFPT Γ-point phonons, permittivity and Born charges with their ground state (18 atoms, 48 k-points): 6.5 min on 16 vCPUs (AMD EPYC)."]}}